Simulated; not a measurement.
{"formula": "CoTi2S4", "space_group": "C2/m", "property": "surface energy and work function", "of": {"face": "(2 0 1)", "termination": "S, with Ti at 0.67 Å, S at 1.37 Å and Co at 1.47 Å beneath it as cut"}, "method": {"name": "r²SCAN on a slab", "program": "dft", "known_error": "In our r²SCAN tests on four faces of Fe and Ni, work functions were 0.25 to 1.0 eV too low, and Fe's mean surface energy matched measurement; other magnets' are untested."}, "notes": ["Those differ slightly, which adds to the error of any difference between the runs, and can by itself fail a check.", "The slab was started in the crystal's magnetic order, and no other was tried at the face.", "The surface stress is rough: in our test on one face of a metal, it went from 0.8 to 1.9 N/m with the mesh and the thickness.", "The moments are sizes, for each element's outermost atoms, however deep those lie. Each is within a sphere whose radius is about 0.4 of its atom's shortest bond, so a change in that bond at the face changes the value by that alone.", "The cut breaks 11.2 Co–S (2.42 Å), 5.6 Co–Ti (2.88 Å) and 5.6 Ti–S (2.42 Å) bonds per nm², for the two new faces together.", "The slab is bare and stoichiometric. A learned potential (PET-OMat) chose its cut and starting positions, from which r²SCAN relaxed it. A reconstruction may have been missed, and no other thickness was tried.", "The remaining notes are on the crystal's structure and ground state.", "Without a U, r²SCAN can turn an insulating sulfide or selenide with moments into a metal, as r²SCAN did GaV₄S₈ in our tests, though most such metals had no gap in HSE06 either.", "r²SCAN can give a metal moments that are too large, or that the real one lacks, and can choose the wrong order."], "values": {"surface_energy_J_per_m2": 0.56, "work_function_eV": 5.01, "tensile_surface_stress_averaged_over_directions_N_per_m": 1.1, "outer_atoms_move_out_from_slab_middle_A": {"S": 0.01}, "moment_within_spheres_of_topmost_atoms_μB": {"Co": 1.76}, "their_moment_within_spheres_in_the_crystal_μB": {"Co": 1.76}}, "structure": {"cell": {"a": 12.762, "b": 3.414, "c": 5.906, "beta": 117.47}, "sites": [["Co", "2a", 0, 0, 0], ["Ti", "4i", 0.254, 0, 0.2432], ["S", "4i", 0.1195, 0, 0.7908], ["S", "4i", 0.375, 0, 0.7107]], "relaxed_in": "r²SCAN", "starting_structure": "a calculated one from the Materials Project", "slab": {"atoms": 56, "thickness_A": 12.7, "surface_cell": {"a": 6.83, "b": 10.64, "gamma": 80.7}}}, "ground_state": {"method": "r²SCAN", "program": "dft", "energy_above_hull_meV_per_atom": 0, "magnetic_order": "antiferromagnetic"}, "run_times": {"this_property": ["The learned potential PET-OMat, first guess at the structure, which DFT may not use (14 atoms): 9 s on 4 vCPUs (Intel Xeon).", "The learned potential PET-OMat, screening and relaxations of candidate slabs, 3 runs (at most 96 atoms): from 60 s (1 face) to 4.9 min (16 faces) on 16 vCPUs (AMD EPYC), summing to 6.9 min.", "r²SCAN relaxation in a fixed cell, 4 runs (spin-polarised, cell with vacuum): from 45 s (28 atoms, 36 k-points, 6 steps) to 2.9 min (28 atoms, 42 k-points, 5 steps) on 16 vCPUs (AMD EPYC), summing to 7.7 min.", "r²SCAN single point, 5 runs (spin-polarised): from 47 s (28 atoms, 72 k-points, cell with vacuum) to 2.0 min (56 atoms, 48 k-points, cell with vacuum) on 16 vCPUs (AMD EPYC), summing to 6.8 min.", "r²SCAN single point, 2 runs (28 atoms, 80 k-points, spin-polarised, cell with vacuum): 5.5 to 10 min each on 16 vCPUs (AMD EPYC).", "Together these used 10 vCPU-hours.", "These runs were for 4 cuts of its faces together."]}}